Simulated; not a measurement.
{"formula": "Mo3S4", "space_group": "P-1", "property": "a calculation that gave no result", "of": {"calculation": "magnetocrystalline anisotropy", "settings": {"functional": "r2SCAN", "self-consistent": false}}, "method": {"name": "magnetocrystalline anisotropy, for the crystal as relaxed in r²SCAN", "program": "dft"}, "notes": ["The remaining notes are on the crystal's structure and ground state.", "The measured crystal that matches it was made under high pressure, and may be only metastable at normal pressure.", "A real form can lie above another if it is made at high pressure or temperature. DFT can also misrank two forms, as r²SCAN puts rutile above anatase, and hcp Co above bcc."], "caution": "The crystal's structure or ground state is in some doubt; see the notes after the results.", "structure": {"cell": {"a": 6.394, "b": 6.652, "c": 6.832, "alpha": 104.17, "beta": 117.54, "gamma": 103.95}, "sites": [["Mo", "2i", 0.0156, 0.0137, 0.3075], ["Mo", "2i", 0.2875, 0.5017, 0.0057], ["Mo", "2i", 0.4429, 0.9815, 0.6766], ["S", "2i", 0.0115, 0.7051, 0.4301], ["S", "2i", 0.0579, 0.7689, 0.9769], ["S", "2i", 0.4475, 0.2143, 0.0324], ["S", "2i", 0.4623, 0.2789, 0.5465]], "relaxed_in": "r²SCAN", "starting_structure": "a measured one from the Crystallography Open Database"}, "ground_state": {"method": "r²SCAN", "program": "dft", "energy_above_hull_meV_per_atom": 74, "magnetic_order": "antiferromagnetic"}, "notes_on_the_results": {"notes": ["The anisotropy is not settled, since the spins' response to spin–orbit coupling could not be solved.", "The remaining notes are on the crystal's structure and ground state.", "Another structure of this formula, a measured one (COD 1539033) in space group R-3, lies 23 meV per atom below the crystal.", "DFT often gives a metal weak moments that the real one lacks, so this one's may not be real."]}, "run_times": {"this_calculation": ["r²SCAN single point with force-theorem magnetic anisotropy, stopped by an error (28 atoms, 96 k-points, spin-polarised): 2.4 min on 16 vCPUs (AMD EPYC)."]}}